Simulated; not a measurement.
{"formula": "CoMnAsO6", "space_group": "C2/c", "property": "relaxed structure and formation energy", "method": {"name": "r²SCAN+U (U = 2.3 eV on Co and 1.7 eV on Mn)", "program": "dft", "known_error": "On oxides and halides with a U in our tests, it missed measured formation enthalpies by 0.03 eV per atom and volumes by 1% on average. Its competing phases and elements may have used any of our builds. Put on one zero, their energies agreed within 0.13 meV per atom in nine of ten, but about one magnetic run in fifty ended in another state."}, "notes": ["A learned potential took the relaxation's first steps, and DFT finished it. No distortion of lower symmetry was looked for, except any that an order of spins or orbitals brings, so the crystal may be unstable against one.", "The hull is built from a list of measured and predicted phases of these elements, in the same method. Most of those were relaxed by a learned potential and then loosely by DFT, which in a few left the potential's cell as it was.", "The energies of the metals with a U, and of O₂, F₂ and Cl₂, each have a shift that is fitted to measured formation enthalpies.", "A label such as O1 counts that element's sites, in the structure's order.", "The crystal's structure is within 0.1 Å of space group P-31c.", "The formation energy is relative to Co's fitted energy, Mn's fitted energy, black As (not its usual form) and O₂'s fitted energy.", "Our list of phases has no other structure of this formula, so none was compared.", "Its gap is called direct or indirect in the zone of the magnetic cell, which is twice as large as the crystal's primitive cell and folds its bands.", "In our tests on oxides, the gap in r²SCAN with a U missed measured ones by 0.5 eV on average, and was about as often too wide as too narrow.", "r²SCAN+U can choose the wrong magnetic order, or give one to a crystal that really has none.", "With a U, an order of the d orbitals can distort a crystal far more than it really does."], "caution": "Some of these results are doubtful; see the notes after them.", "structure": {"cell": {"a": 4.759, "b": 8.341, "c": 8.634, "beta": 90.55}, "sites": [["Co", "4a", 0, 0, 0], ["Mn", "4e", 0, 0.3359, 0.25], ["As", "4e", 0, 0.6687, 0.25], ["O", "8f", 0.1525, 0.494, 0.8672], ["O", "8f", 0.171, 0.1767, 0.8669], ["O", "8f", 0.1829, 0.1746, 0.3659]], "relaxed_in": "r²SCAN+U (U = 2.3 eV on Co and 1.7 eV on Mn)", "before_relaxation": {"source": "a calculated one from the Alexandria database", "space_group": "P-31c", "cell": {"a": 4.926, "c": 8.726}, "sites": [["Co", "2b", 0, 0, 0], ["Mn", "2c", "1/3", "2/3", 0.25], ["As", "2d", "2/3", "1/3", 0.25], ["O", "12i", 0.0095, 0.3596, 0.6334]]}}, "values": {"formation_energy_eV_per_atom": -1.449, "energy_above_hull_meV_per_atom": 52, "band_gap_eV": 0.82, "gap_is_direct": false, "least_direct_gap_eV": 0.85, "density_g_per_cm3": 5.52, "volume_Å3_per_atom": 9.52, "magnetic_order": "antiferromagnetic", "kind_of_order_is_decided_in_this_method": false, "net_moment_μB_per_formula_unit": 0.0, "dimensions_of_bonding": 3, "is_polar": false, "nearest_neighbours_Å": {"As–O": 1.82, "Mn–O": 1.87, "Co–O": 2.0}, "neighbours": {"Co": "6 O (2 at 2.00, 2 at 2.04 and 2 at 2.06 Å) [CoO₆ octahedron]", "Mn": "6 O (2 at 1.87 and 4 at 1.88 Å) [MnO₆ octahedron, angles 82 to 95°]", "As": "6 O (4 at 1.82 and 2 at 1.84 Å) [AsO₆ octahedron, angles 85 to 93°]", "O1": "1 As at 1.84 Å, 1 Mn at 1.88 Å and 1 Co at 2.00 Å", "O2": "1 As at 1.82 Å, 1 Mn at 1.87 Å and 1 Co at 2.04 Å", "O3": "1 As at 1.82 Å, 1 Mn at 1.88 Å and 1 Co at 2.06 Å"}, "shortest_distances_of_other_pairs_Å": {"Co–Mn": 3.48}, "lowest_mixture_of_other_formulas": [{"formula": "CoAs2O6", "space_group": "P-31m", "share_of_atoms": 0.5, "formation_energy_eV_per_atom": -1.44, "structure_is_from": "the Materials Project"}, {"formula": "MnO2", "space_group": "P4_2/mnm", "share_of_atoms": 0.333, "formation_energy_eV_per_atom": -1.836, "structure_is_from": "the Materials Project"}, {"formula": "Co3O4", "space_group": "Fd-3m", "share_of_atoms": 0.13, "formation_energy_eV_per_atom": -1.309, "structure_is_from": "the Materials Project"}, {"formula": "O2", "share_of_atoms": 0.037}], "energy_above_that_mixture_meV_per_atom": 52}, "notes_on_the_results": {"notes": ["The crystal's relaxation began in space group P-31c with 18 atoms in the primitive cell, and didn't keep that symmetry.", "Through its 6 O, Co shares corners with 6 Mn and 6 As. Through its 6 O, Mn shares edges with 3 As, and corners with 6 Co. Through its 6 O, As shares edges with 3 Mn, and corners with 6 Co.", "Occupations of the d shells' natural orbitals, out of 1 for each spin, with U = 2.3 eV on Co and 1.7 eV on Mn: Co, majority 1.00 × 3, 0.99 × 2 and minority 0.99, 0.34, 0.26, 0.17, 0.12; Mn, majority 0.99 × 3, 0.48, 0.47 and minority 0.34, 0.33, 0.14, 0.13 × 2.", "The electrons with a U may settle in several states, and this is the lowest that a search found in this cell. The orbitals with a U have less symmetry than the starting structure, and the atoms were free to follow."]}, "run_times": {"relaxation_and_ground_state": ["The learned potential PET-OMat, first guess at the structure, which DFT may not use (18 atoms): 7 s on 4 vCPUs (AMD EPYC).", "r²SCAN+U single point, 3 runs (18 atoms, 75 k-points, spin-polarised): 24 to 63 s each on 4 vCPUs (AMD EPYC), summing to 2.4 min.", "r²SCAN+U search for the lowest filling of the orbitals, 3 runs (spin-polarised, light settings): from 48 s (36 atoms, 12 k-points) to 4.6 min (18 atoms, 18 k-points) on 4 vCPUs (AMD EPYC), summing to 8.4 min.", "r²SCAN+U single point, 11 runs: from 15 s (18 atoms, 108 k-points, light settings) to 2.0 min (18 atoms, 60 k-points, spin-polarised) on 4 vCPUs (AMD EPYC), summing to 7.8 min.", "r²SCAN+U single point, 14 runs (spin-polarised): from 9 s (18 atoms, 108 k-points, light settings) to 2.8 min (36 atoms, 64 k-points, light settings) on 16 vCPUs, summing to 7.3 min.", "r²SCAN+U relaxation, 7 runs (spin-polarised): from 27 s (18 atoms, 256 k-points, 2 steps) to 38 s (36 atoms, 54 k-points, 6 steps) on 16 vCPUs (AMD EPYC), summing to 3.7 min.", "r²SCAN+U single point with band energies, 2 runs (36 atoms, 128 k-points, spin-polarised): 51 s (bands at 35 k-points) and 79 s (bands at 144 k-points) on 16 vCPUs (AMD EPYC).", "Together these used 4.8 vCPU-hours."]}}